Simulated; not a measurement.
{"formula": "Y11Pt4Ga9", "space_group": "Cmmm", "property": "relaxed structure and formation energy", "method": {"name": "r²SCAN", "program": "dft", "known_error": "On alloys and other crystals with few anions or none in our tests, it missed measured formation enthalpies by 0.05 eV per atom and volumes by 1.5% on average. Its competing phases and elements may have used any of our builds. Put on one zero, their energies agreed within 0.13 meV per atom in nine of ten, but about one magnetic run in fifty ended in another state."}, "notes": ["The values with spin–orbit coupling rest on a further run, with no atom moved. All the others leave it out.", "The hull is built from a list of measured and predicted phases of these elements, in the same method. Most of those were relaxed by a learned potential and then loosely by DFT, which in a few left the potential's cell as it was.", "In our tests the cohesive energies of 22 transition metals missed by 0.4 eV per atom on average, and a compound carries its elements' errors in proportion.", "The states at the Fermi level are averaged over about 0.1 eV.", "A label such as Y1 counts that element's sites, in the structure's order.", "The formation energy is relative to hcp Y (ferromagnetic in r²SCAN, unlike the real metal; the moments lower that metal by about 40 meV per Y atom), fcc Pt and α-Ga.", "Our list of phases has no other structure of this formula, so none was compared."], "values": {"formation_energy_eV_per_atom": -0.892, "energy_above_hull_meV_per_atom": 80, "cohesive_energy_eV_per_atom": 4.79, "band_gap_eV": 0.0, "states_at_fermi_level_per_eV_per_atom": 0.48, "unenhanced_sommerfeld_coefficient_mJ_per_K2_per_mol_of_atoms": 1.12, "density_g_per_cm3": 7.46, "volume_Å3_per_atom": 22.12, "magnetic_order": "none", "formation_energy_with_spin_orbit_eV_per_atom": -0.884, "band_gap_with_spin_orbit_eV": 0.0, "states_at_fermi_level_with_spin_orbit_per_eV_per_atom": 0.47, "dimensions_of_bonding": 3, "is_polar": false, "nearest_neighbours_Å": {"Y–Pt": 2.77, "Ga–Ga": 2.84, "Pt–Ga": 2.87, "Y–Ga": 3.08}, "neighbours": {"Y1": "8 Ga at 3.08 Å and 4 Y (2 at 3.49 and 2 at 3.63 Å) [cuboctahedron]", "Y2": "4 Pt at 2.87 Å, 6 Ga (4 at 3.23 and 2 at 3.30 Å) and 4 Y (2 at 3.63 and 2 at 3.73 Å)", "Y3": "8 Ga (4 at 3.11 and 4 at 3.36 Å) and 5 Y (2 at 3.31, 1 at 3.49 and 2 at 3.63 Å)", "Y4": "4 Pt at 2.89 Å, 6 Ga (4 at 3.20 and 2 at 3.25 Å) and 2 Y at 3.63 Å", "Y5": "2 Pt at 2.77 Å (82° apart), 6 Ga (2 at 3.10, 2 at 3.16 and 2 at 3.27 Å) and 6 Y at 3.26 to 3.77 Å", "Pt": "6 Y (2 at 2.77, 2 at 2.87 and 2 at 2.89 Å) and 3 Ga (2 at 2.87 and 1 at 3.06 Å)", "Ga1": "4 Pt at 3.06 Å and 8 Y (4 at 3.25 and 4 at 3.30 Å)", "Ga2 and Ga3": "1 Ga at 2.84 to 2.98 Å, 1 Pt at 2.87 Å and 8 Y at 3.08 to 3.36 Å"}, "shortest_distances_of_other_pairs_Å": {"Pt–Pt": 3.63}, "lowest_mixture_of_other_formulas": [{"formula": "YGa", "space_group": "Cmcm", "share_of_atoms": 0.583, "formation_energy_eV_per_atom": -0.764, "structure_is_from": "the Materials Project"}, {"formula": "YPtGa", "space_group": "Pnma", "share_of_atoms": 0.25, "formation_energy_eV_per_atom": -1.203, "structure_is_from": "the Materials Project"}, {"formula": "YPt", "space_group": "Pnma", "share_of_atoms": 0.167, "formation_energy_eV_per_atom": -1.351, "structure_is_from": "the Materials Project"}], "energy_above_that_mixture_meV_per_atom": 80}, "structure": {"cell": {"a": 13.936, "b": 20.983, "c": 3.631}, "sites": [["Y", "2a", 0, 0, 0], ["Y", "4g", 0.3022, 0, 0], ["Y", "4i", 0, 0.1663, 0], ["Y", "4i", 0, 0.3714, 0], ["Y", "8p", 0.2376, 0.1727, 0], ["Pt", "8q", 0.1564, 0.3977, 0.5], ["Ga", "2c", 0.5, 0, 0.5], ["Ga", "8q", 0.1019, 0.2656, 0.5], ["Ga", "8q", 0.1429, 0.071, 0.5]], "relaxed_in": "r²SCAN", "before_relaxation": {"source": "a guess, made by putting other elements into a known structure and scaling its cell", "space_group": "Cmmm", "cell": {"a": 14.145, "b": 21.238, "c": 3.519}, "sites": [["Y", "2a", 0, 0, 0], ["Y", "4g", 0.308, 0, 0], ["Y", "4i", 0, 0.1615, 0], ["Y", "4i", 0, 0.3718, 0], ["Y", "8p", 0.2471, 0.1688, 0], ["Pt", "8q", 0.1509, 0.3996, 0.5], ["Ga", "2c", 0.5, 0, 0.5], ["Ga", "8q", 0.1086, 0.259, 0.5], ["Ga", "8q", 0.1402, 0.0736, 0.5]]}}, "notes_on_the_results": {"notes": ["DFT reaches this structure both by itself and after a learned potential has taken the relaxation's first steps. No distortion of lower symmetry was looked for, except any that an order of spins or orbitals brings, so the crystal may be unstable against one.", "No lower state came from starting with parallel or opposed spins."]}, "run_times": {"relaxation_and_ground_state": ["The learned potential PET-MAD, first guess at the structure, which DFT may not use (24 atoms): 19 s on 4 vCPUs (AMD EPYC).", "r²SCAN single point, 3 runs (24 atoms): from 38 s (64 k-points, light settings) to 81 s (20 k-points, spin-polarised) on 4 vCPUs (Intel Xeon), summing to 3.1 min.", "r²SCAN single point, 11 runs: from 15 s (24 atoms, 80 k-points, light settings) to 1.8 min (48 atoms, 48 k-points, spin-polarised, light settings) on 16 vCPUs, summing to 7.1 min.", "r²SCAN relaxation, 3 runs (24 atoms): from 20 s (40 k-points, 4 steps) to 69 s (168 k-points, 4 steps) on 16 vCPUs (Intel Xeon), summing to 2.0 min.", "r²SCAN single point with band energies (24 atoms, 108 k-points, bands at 104 k-points): 32 s on 16 vCPUs (Intel Xeon).", "r²SCAN single point with density of states (24 atoms, 64 k-points, 512-point k-mesh for the density of states): 40 s on 16 vCPUs (Intel Xeon).", "r²SCAN+SOC single point with density of states (24 atoms, 64 k-points, 512-point k-mesh for the density of states): 2.4 min on 16 vCPUs (Intel Xeon).", "Together these used 3.6 vCPU-hours."]}}